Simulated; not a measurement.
{"series": "Ions by the loss of NEtMe from Mg(NEtMe)X, in the gas", "what_changes": "the ligand X", "about": "These values are gathered from the members' own records, and the series may have further members that aren't given here. A pair of members is compared in the methods that have both. The methods disagree on it if two put it in opposite orders, each by more than any stated margin, and it's otherwise too close to tell if one is within that margin. Signs are counted likewise. A percentage is null where the mean size is within the margin. Agreement between methods doesn't show that they're right.", "quantities": [{"quantity": "the threshold at 0 K of dissociative attachment, with the electron on what is lost, in eV", "methods_and_checks": ["A threshold is the least energy that an electron has to bring for the parts at rest, with no barrier or resonance calculated, and a negative one means that the step gives out energy. Single points in PySCF, in a triple-zeta basis with diffuse functions (quadruple zeta for CCSD(T)), on ωB97X-D3(BJ) structures, with a shared spin–orbit shift and, unless the value is vertical, zero-point energy. A member may never have been made. Each ion has the lowest form that any start reached. Other isomers weren't searched for, and may lie lower. Thresholds of attachment aren't checked against measurements."], "members": [{"member": "e⁻ + MgH(NEtMe) → MgH + NEtMe⁻ (X = H)", "ωB97M-V": 2.44, "PBE0-D3(BJ)": 2.27, "r²SCAN-D4": 2.2, "B2GP-PLYP-D3(BJ)": 2.41, "CCSD(T)": 2.46}, {"member": "e⁻ + MgCl(NEtMe) → MgCl + NEtMe⁻ (X = Cl)", "ωB97M-V": 2.39, "PBE0-D3(BJ)": 2.23, "r²SCAN-D4": 2.16, "B2GP-PLYP-D3(BJ)": 2.33, "CCSD(T)": 2.41}, {"member": "e⁻ + Mg(NH2)(NEtMe) → Mg(NH2) + NEtMe⁻ (X = NH2, amido)", "ωB97M-V": 2.45, "PBE0-D3(BJ)": 2.26, "r²SCAN-D4": 2.18, "B2GP-PLYP-D3(BJ)": 2.38, "CCSD(T)": 2.44}, {"member": "e⁻ + Mg(NHMe)(NEtMe) → Mg(NHMe) + NEtMe⁻ (X = NHMe, methylamido)", "ωB97M-V": 2.43, "PBE0-D3(BJ)": 2.24, "r²SCAN-D4": 2.16, "B2GP-PLYP-D3(BJ)": 2.36, "CCSD(T)": 2.42}, {"member": "e⁻ + Mg(NEtMe)2 → Mg(NEtMe) + NEtMe⁻ (X = NEtMe, ethylmethylamido)", "ωB97M-V": 2.48, "PBE0-D3(BJ)": 2.29, "r²SCAN-D4": 2.21, "B2GP-PLYP-D3(BJ)": 2.4}, {"member": "e⁻ + Mg(NEtMe)(OH) → Mg(OH) + NEtMe⁻ (X = OH, hydroxo)", "ωB97M-V": 2.39, "PBE0-D3(BJ)": 2.22, "r²SCAN-D4": 2.14, "B2GP-PLYP-D3(BJ)": 2.33, "CCSD(T)": 2.39}], "agreement": {"margin": 0.05, "all methods": {"on_each_member's_sign": {"agree": 6, "disagree": 0}, "on_each_pair's_order": {"agree": 1, "disagree": 0, "too_close_to_tell": 14}}, "PBE0-D3(BJ) against ωB97M-V": {"on_each_member's_sign": {"agree": 6, "disagree": 0}, "on_each_pair's_order": {"agree": 2, "disagree": 0, "too_close_to_tell": 13}, "mean_difference": -0.178, "mean_absolute_difference_as_percent_of_the_mean_size": 7.3, "mean_absolute_difference_in_changes_between_members_as_percent_of_their_mean_size": null}, "r²SCAN-D4 against ωB97M-V": {"on_each_member's_sign": {"agree": 6, "disagree": 0}, "on_each_pair's_order": {"agree": 1, "disagree": 0, "too_close_to_tell": 14}, "mean_difference": -0.255, "mean_absolute_difference_as_percent_of_the_mean_size": 10.5, "mean_absolute_difference_in_changes_between_members_as_percent_of_their_mean_size": null}, "B2GP-PLYP-D3(BJ) against ωB97M-V": {"on_each_member's_sign": {"agree": 6, "disagree": 0}, "on_each_pair's_order": {"agree": 2, "disagree": 0, "too_close_to_tell": 13}, "mean_difference": -0.0617, "mean_absolute_difference_as_percent_of_the_mean_size": 2.5, "mean_absolute_difference_in_changes_between_members_as_percent_of_their_mean_size": null}, "CCSD(T) against ωB97M-V": {"on_each_member's_sign": {"agree": 5, "disagree": 0}, "on_each_pair's_order": {"agree": 0, "disagree": 0, "too_close_to_tell": 10}, "mean_difference": 0.004, "mean_absolute_difference_as_percent_of_the_mean_size": 0.5, "mean_absolute_difference_in_changes_between_members_as_percent_of_their_mean_size": null}}}, {"quantity": "the threshold at 0 K of dissociative ionisation, in eV", "methods_and_checks": ["A threshold is the least energy that an electron has to bring for the parts at rest, with no barrier or resonance calculated, and a negative one means that the step gives out energy. Single points in PySCF, in a triple-zeta basis with diffuse functions (quadruple zeta for CCSD(T)), on ωB97X-D3(BJ) structures, with a shared spin–orbit shift and, unless the value is vertical, zero-point energy. A member may never have been made. Each ion has the lowest form that any start reached. Other isomers weren't searched for, and may lie lower. The check that follows covers only the members that are marked as within it. On 16 measured thresholds of dissociative ionisation (of halomethanes, three hydrides and three carbonyls), ωB97M-V is off by a mean of 0.25 eV (2.1%), which passes the limit of 3% that was set beforehand, as do its trends."], "members": [{"member": "e⁻ + MgH(NEtMe) → MgH⁺ + NEtMe + 2 e⁻ (X = H)", "ωB97M-V": 9.86, "PBE0-D3(BJ)": 9.84, "r²SCAN-D4": 9.8, "B2GP-PLYP-D3(BJ)": 9.95, "CCSD(T)": 10.01}, {"member": "e⁻ + MgCl(NEtMe) → MgCl⁺ + NEtMe + 2 e⁻ (X = Cl)", "ωB97M-V": 10.59, "PBE0-D3(BJ)": 10.55, "r²SCAN-D4": 10.45, "B2GP-PLYP-D3(BJ)": 10.66, "CCSD(T)": 10.73}, {"member": "e⁻ + Mg(NH2)(NEtMe) → Mg(NH2)⁺ + NEtMe + 2 e⁻ (X = NH2, amido)", "ωB97M-V": 10.0, "PBE0-D3(BJ)": 9.96, "r²SCAN-D4": 9.87, "B2GP-PLYP-D3(BJ)": 10.08, "CCSD(T)": 10.15}, {"member": "e⁻ + Mg(NHMe)(NEtMe) → Mg(NHMe)⁺ + NEtMe + 2 e⁻ (X = NHMe, methylamido)", "ωB97M-V": 9.91, "PBE0-D3(BJ)": 9.85, "r²SCAN-D4": 9.78, "B2GP-PLYP-D3(BJ)": 9.95, "CCSD(T)": 10.05}, {"member": "e⁻ + Mg(NEtMe)2 → Mg(NEtMe)⁺ (rearranged) + NEtMe + 2 e⁻ (X = NEtMe, ethylmethylamido)", "note": "Mg(NEtMe)⁺ has 1 new Mg–C contact at a bonding distance (2.33 Å). So this value isn't comparable with an intact ion's.", "ωB97M-V": 9.57, "PBE0-D3(BJ)": 9.48, "r²SCAN-D4": 9.39, "B2GP-PLYP-D3(BJ)": 9.61}, {"member": "e⁻ + Mg(NEtMe)(OH) → Mg(OH)⁺ + NEtMe + 2 e⁻ (X = OH, hydroxo)", "ωB97M-V": 10.29, "PBE0-D3(BJ)": 10.25, "r²SCAN-D4": 10.12, "B2GP-PLYP-D3(BJ)": 10.36, "CCSD(T)": 10.4}], "agreement": {"margin": 0.05, "all methods": {"on_each_member's_sign": {"agree": 6, "disagree": 0}, "on_each_pair's_order": {"agree": 14, "disagree": 0, "too_close_to_tell": 1}}, "PBE0-D3(BJ) against ωB97M-V": {"on_each_member's_sign": {"agree": 6, "disagree": 0}, "on_each_pair's_order": {"agree": 14, "disagree": 0, "too_close_to_tell": 1}, "mean_difference": -0.0483, "mean_absolute_difference_as_percent_of_the_mean_size": 0.5, "mean_absolute_difference_in_changes_between_members_as_percent_of_their_mean_size": 6.3}, "r²SCAN-D4 against ωB97M-V": {"on_each_member's_sign": {"agree": 6, "disagree": 0}, "on_each_pair's_order": {"agree": 14, "disagree": 0, "too_close_to_tell": 1}, "mean_difference": -0.135, "mean_absolute_difference_as_percent_of_the_mean_size": 1.3, "mean_absolute_difference_in_changes_between_members_as_percent_of_their_mean_size": 11.3}, "B2GP-PLYP-D3(BJ) against ωB97M-V": {"on_each_member's_sign": {"agree": 6, "disagree": 0}, "on_each_pair's_order": {"agree": 14, "disagree": 0, "too_close_to_tell": 1}, "mean_difference": 0.065, "mean_absolute_difference_as_percent_of_the_mean_size": 0.6, "mean_absolute_difference_in_changes_between_members_as_percent_of_their_mean_size": 5.7}, "CCSD(T) against ωB97M-V": {"on_each_member's_sign": {"agree": 5, "disagree": 0}, "on_each_pair's_order": {"agree": 9, "disagree": 0, "too_close_to_tell": 1}, "mean_difference": 0.138, "mean_absolute_difference_as_percent_of_the_mean_size": 1.4, "mean_absolute_difference_in_changes_between_members_as_percent_of_their_mean_size": 4.9}}}, {"quantity": "the threshold at 0 K of dissociative attachment, with the electron on what remains, in eV", "methods_and_checks": ["A threshold is the least energy that an electron has to bring for the parts at rest, with no barrier or resonance calculated, and a negative one means that the step gives out energy. Single points in PySCF, in a triple-zeta basis with diffuse functions (quadruple zeta for CCSD(T)), on ωB97X-D3(BJ) structures, with a shared spin–orbit shift and, unless the value is vertical, zero-point energy. A member may never have been made. Each ion has the lowest form that any start reached. Other isomers weren't searched for, and may lie lower. Thresholds of attachment aren't checked against measurements."], "members": [{"member": "e⁻ + MgH(NEtMe) → MgH⁻ + NEtMe (X = H)", "ωB97M-V": 2.17, "PBE0-D3(BJ)": 1.98, "r²SCAN-D4": 1.99, "B2GP-PLYP-D3(BJ)": 2.28, "CCSD(T)": 2.22}, {"member": "e⁻ + MgCl(NEtMe) → MgCl⁻ + NEtMe (X = Cl)", "ωB97M-V": 1.34, "PBE0-D3(BJ)": 1.22, "r²SCAN-D4": 1.28, "B2GP-PLYP-D3(BJ)": 1.43, "CCSD(T)": 1.45}, {"member": "e⁻ + Mg(NH2)(NEtMe) → Mg(NH2)⁻ + NEtMe (X = NH2, amido)", "ωB97M-V": 1.94, "PBE0-D3(BJ)": 1.76, "r²SCAN-D4": 1.77, "B2GP-PLYP-D3(BJ)": 2.0, "CCSD(T)": 1.97}, {"member": "e⁻ + Mg(NHMe)(NEtMe) → Mg(NHMe)⁻ + NEtMe (X = NHMe, methylamido)", "ωB97M-V": 1.88, "PBE0-D3(BJ)": 1.71, "r²SCAN-D4": 1.71, "B2GP-PLYP-D3(BJ)": 1.95, "CCSD(T)": 1.94}, {"member": "e⁻ + Mg(NEtMe)2 → Mg(NEtMe)⁻ + NEtMe (X = NEtMe, ethylmethylamido)", "ωB97M-V": 1.87, "PBE0-D3(BJ)": 1.71, "r²SCAN-D4": 1.72, "B2GP-PLYP-D3(BJ)": 1.94}, {"member": "e⁻ + Mg(NEtMe)(OH) → Mg(OH)⁻ + NEtMe (X = OH, hydroxo)", "ωB97M-V": 1.77, "PBE0-D3(BJ)": 1.61, "r²SCAN-D4": 1.64, "B2GP-PLYP-D3(BJ)": 1.85, "CCSD(T)": 1.86}], "agreement": {"margin": 0.05, "all methods": {"on_each_member's_sign": {"agree": 6, "disagree": 0}, "on_each_pair's_order": {"agree": 12, "disagree": 0, "too_close_to_tell": 3}}, "PBE0-D3(BJ) against ωB97M-V": {"on_each_member's_sign": {"agree": 6, "disagree": 0}, "on_each_pair's_order": {"agree": 12, "disagree": 0, "too_close_to_tell": 3}, "mean_difference": -0.163, "mean_absolute_difference_as_percent_of_the_mean_size": 8.9, "mean_absolute_difference_in_changes_between_members_as_percent_of_their_mean_size": 9.0}, "r²SCAN-D4 against ωB97M-V": {"on_each_member's_sign": {"agree": 6, "disagree": 0}, "on_each_pair's_order": {"agree": 13, "disagree": 0, "too_close_to_tell": 2}, "mean_difference": -0.143, "mean_absolute_difference_as_percent_of_the_mean_size": 7.8, "mean_absolute_difference_in_changes_between_members_as_percent_of_their_mean_size": 15.8}, "B2GP-PLYP-D3(BJ) against ωB97M-V": {"on_each_member's_sign": {"agree": 6, "disagree": 0}, "on_each_pair's_order": {"agree": 13, "disagree": 0, "too_close_to_tell": 2}, "mean_difference": 0.08, "mean_absolute_difference_as_percent_of_the_mean_size": 4.4, "mean_absolute_difference_in_changes_between_members_as_percent_of_their_mean_size": 6.9}, "CCSD(T) against ωB97M-V": {"on_each_member's_sign": {"agree": 5, "disagree": 0}, "on_each_pair's_order": {"agree": 9, "disagree": 0, "too_close_to_tell": 1}, "mean_difference": 0.068, "mean_absolute_difference_as_percent_of_the_mean_size": 3.7, "mean_absolute_difference_in_changes_between_members_as_percent_of_their_mean_size": 10.9}}}]}